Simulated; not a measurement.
{"material": "amorphous Ta₇₀Zr₃₀ oxide", "nominal_atomic_percent": {"O": 70.15, "Ta": 20.9, "Zr": 8.96}, "how_its_cells_were_made": "The learned potential PET-MAD-S 1.6 cooled 6 melts of about 100 atoms (starting temperature 4100 to 4500 K) at 91 to 99 K/ps, with its pressure corrected to DFT's, to 45% of their starting temperature, and then to 300 K in a few ps. VASP, in r²SCAN+rVV10 without spin, then relaxed each glass's atoms and volume at 0 K. Springs kept the hot anions from pairing. So fast a quench leaves more disorder than a real glass has, and the composition may really crystallise or unmix.", "cell": "Number 1 of 6. One cell's values scatter about the glass's.", "atoms_in_the_cell": {"O": 68, "Ta": 20, "Zr": 9}, "structure": {"method": "A learned potential's quench, last relaxed in r²SCAN+rVV10 by our DFT code.", "cubic_cell_side_angstrom": 10.995, "positions_angstrom": {"O": [[7.06, 10.14, 6.58], [9.9, 1.4, 1.91], [10.42, 7.05, 1.1], [2.41, 0.16, 4.78], [7.67, 0.79, 8.68], [3.56, 5.71, 10.51], [7.0, 8.16, 10.3], [1.45, 7.5, 10.69], [5.49, 3.07, 2.88], [6.83, 8.26, 3.98], [5.12, 1.33, 7.87], [10.74, 7.79, 7.12], [4.39, 4.91, 6.05], [9.25, 9.73, 7.99], [6.26, 10.88, 4.37], [3.33, 9.12, 3.22], [10.05, 5.41, 8.13], [7.23, 1.94, 6.14], [4.35, 10.24, 6.53], [1.73, 3.41, 8.71], [0.01, 9.43, 9.9], [0.84, 4.5, 6.62], [9.38, 0.38, 5.5], [2.16, 8.77, 8.29], [8.74, 2.76, 3.95], [2.33, 6.05, 8.01], [9.4, 0.63, 10.67], [8.6, 10.73, 3.2], [9.62, 9.46, 1.17], [2.65, 2.67, 6.28], [3.55, 2.87, 0.21], [5.43, 9.97, 1.98], [7.15, 1.51, 1.92], [1.87, 8.75, 5.72], [10.13, 2.16, 9.07], [1.67, 10.21, 0.96], [6.03, 2.69, 10.12], [7.05, 10.69, 0.05], [8.58, 6.08, 10.4], [9.47, 8.13, 4.47], [5.69, 9.92, 9.11], [6.06, 5.66, 9.6], [4.41, 7.48, 8.08], [0.23, 10.66, 3.59], [0.71, 6.41, 4.76], [4.69, 6.01, 3.24], [3.1, 3.73, 3.79], [6.82, 4.41, 4.41], [9.24, 5.33, 5.45], [8.84, 3.43, 0.81], [4.65, 1.68, 4.9], [7.15, 4.47, 7.1], [0.85, 8.31, 2.68], [4.54, 0.3, 10.86], [5.76, 7.58, 1.28], [7.98, 5.66, 1.79], [10.34, 4.97, 2.5], [10.77, 4.19, 10.41], [5.93, 4.68, 0.88], [7.09, 7.36, 7.4], [4.34, 4.15, 8.51], [0.31, 0.13, 7.5], [4.44, 7.74, 5.33], [9.67, 2.93, 6.82], [3.94, 8.51, 10.55], [0.64, 2.18, 4.23], [3.34, 1.23, 2.59], [1.04, 1.9, 0.37]], "Ta": [[10.72, 6.08, 6.33], [2.91, 7.2, 9.58], [0.41, 8.83, 0.71], [8.13, 3.67, 5.74], [1.74, 9.53, 4.03], [0.29, 9.36, 8.08], [5.76, 0.67, 6.14], [10.27, 2.26, 0.07], [5.98, 0.93, 9.48], [2.81, 4.28, 7.39], [10.88, 3.78, 8.3], [4.7, 4.08, 10.5], [8.52, 0.01, 1.24], [10.07, 1.13, 3.86], [2.53, 2.02, 4.55], [4.78, 4.46, 4.16], [9.75, 5.29, 0.72], [5.53, 9.31, 0.13], [6.89, 6.32, 0.23], [3.59, 8.6, 6.7]], "Zr": [[7.38, 9.02, 8.36], [5.06, 8.05, 3.26], [2.78, 0.96, 0.73], [9.32, 0.83, 7.51], [5.42, 0.93, 2.9], [5.82, 5.85, 7.61], [8.06, 9.54, 4.76], [7.44, 3.56, 2.44], [10.47, 6.88, 3.28]]}}, "density": {"method": "The volume that VASP's r²SCAN+rVV10 gave after the learned potential's quench.", "known_error": "It was 4% from the measured density (root mean square) in 45 oxide glasses and dense films.", "g_per_cm3": 6.91}, "thermal_conductivity": {"method": "Calculated by the harmonic theory of Allen and Feldman, in r²SCAN+rVV10 without spin, by our plane-wave PAW DFT code. That relaxed the cell's atoms again at its volume, to 0.003 eV/Å, and found its force constants by perturbation theory, at 500 eV and Γ. They were interpolated to 4×4×4 wavevectors, with the long-ranged forces of the Born charges. A mode's diffusivity sums its couplings to the others by the heat flux, and we gave that sum's delta function a Gaussian's standard deviation of 1.1 meV, which is four spacings of the lower half of the modes. The modes have Bose–Einstein statistics, and the structure is frozen at every temperature. Anharmonicity, the long free paths of sound waves, any electrons' heat and a film's interfaces are left out.", "known_error": "It usually reads low, and it failed its check on films. For about 55 bulk oxide glasses at room temperature, it gave a median 0.8 of the measured value, and 0.65 to 1.1 for eight in ten. About a quarter of those were measured as diffusivities, which we multiplied by our own heat capacities. For 19 oxide and nitride films the median was 0.8 too, but that range was 0.5 to 1.6, and it predicted the changes between one laboratory's films no better than assuming none. In–Zn and In–Ga–Zn oxides read 0.45 to 0.75, and no oxide of Hf or Zr could be checked. Other temperatures are nearly unchecked, and the cold values can be much lower still, as Si₃N₄'s was at 100 K.", "at_300_k_w_per_m_k": 0.765, "along_x_y_and_z_at_300_k_w_per_m_k": [0.736, 0.804, 0.755], "by_temperature_w_per_m_k": {"100 K": 0.395, "150 K": 0.536, "200 K": 0.637, "250 K": 0.711, "300 K": 0.765, "400 K": 0.836, "500 K": 0.877, "600 K": 0.902}}, "dielectric_response": {"method": "Perturbation theory in r²SCAN+rVV10 by our DFT code, on a shifted 2×2×2 mesh, with the ions' part from the harmonic modes at Γ. One soft mode can dominate that part in a cell.", "known_error": "These weren't themselves checked against measurements. In 356 oxide cells both constants were a median 2% above those of a method in VASP, whose static constant erred by about 25% against measured oxides. That one was 1.6 to 1.8 times too high for five of nine films with much La or Zr, and only 0.4 to 0.6 of the four highest measured constants, those of Nb₂O₅, SrTa₂O₆, LaLuO₃ and a bismuth borate.", "electronic_dielectric_constant": 4.37, "static_dielectric_constant": 21.5, "mean_born_charges_e": {"O": -2.55, "Ta": 6.25, "Zr": 5.37}}, "run_times": ["r²SCAN+rVV10 relaxation, perturbation theory with a field and Allen–Feldman sums in our DFT code (97 atoms): 544 s on 16 vCPUs (AMD EPYC)."]}